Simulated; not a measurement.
{"formula": "Y3AuS6", "space_group": "P-1", "property": "phonon spectrum", "method": {"name": "harmonic phonons by finite displacements in r²SCAN", "program": "The DFT code for the forces and phonopy 4.13 for the dynamical matrices, with our own scripts for the force constants, their interpolation and the sums", "known_error": "In our tests of r²SCAN on insulators without moments, the highest optical frequency at Γ, without any longitudinal shift, was typically 1.3% from the measured one (91 crystals) and the entropy at 298 K 1.2% (62), with nine in ten within about 6 and 4%, but one soft polar mode was 30% too low. Those tests had phonopy's usual interpolation, and not this one, which hasn't been tested against measurement. It's least sure for the softest sound waves, which it can make too stiff or too soft, and so for the displacements, above all in layers, chains or molecules."}, "notes": ["The force constants are from frozen waves at 8 distinct wavevectors, on a superlattice that is at least 8 Å across. One further wave was calculated apart, and the interpolation doesn't use it.", "The LO–TO splitting is from Born charges and ε∞ found by perturbation theory with r²SCAN.", "The optical frequencies at Γ are without the shift of the longitudinal modes.", "On a superlattice under 10 Å across the displacements may be off by 5% or more, since it has few of the long waves on which they rest.", "The sums over the modes are given whether or not the crystal survives to each temperature, and leave out anharmonicity and thermal expansion.", "An instability between the calculated wavevectors could be missed, as could a weak one to a uniform strain.", "The Debye temperature is that of a Debye spectrum with the same mean frequency, and can lie far from the usual one, which rests on the sound waves.", "Wavevectors q are in the reciprocal axes of the conventional cell.", "The values leave out spin–orbit coupling."], "structure": {"cell": {"a": 4.182, "b": 6.691, "c": 8.486, "alpha": 88.7, "beta": 77.9, "gamma": 84.34}, "sites": [["Y", "1a", 0, 0, 0], ["Y", "2i", 0.3682, 0.5468, 0.2701], ["Au", "1b", 0, 0, 0.5], ["S", "2i", 0.1565, 0.6773, 0.5981], ["S", "2i", 0.172, 0.1694, 0.7052], ["S", "2i", 0.4436, 0.2635, 0.0324]], "relaxed_in": "r²SCAN", "starting_structure": "a calculated one from the Open Quantum Materials Database"}, "values": {"has_imaginary_modes": false, "highest_frequency_cm-1": 363, "optical_frequencies_at_gamma_cm-1": [68, 72, 93, 94, 112, 121, 131, 154, 178, 181, 190, 194, 200, 205, 219, 228, 228, 232, 244, 265, 271, 280, 317, 330, 337, 344, 356], "highest_longitudinal_frequency_at_gamma_cm-1": 363, "frequencies_at_zone_boundary_cm-1": {"q = (1/2, 0, 0)": [29, 74, 78, 84, 97, 102, 108, 110, 115, 143, 153, 179, 181, 187, 196, 204, 218, 221, 235, 237, 251, 254, 268, 279, 292, 313, 325, 339, 344, 350], "q = (1/2, 0, 1/2)": [34, 72, 80, 89, 93, 95, 107, 112, 117, 147, 165, 179, 185, 188, 194, 202, 212, 225, 228, 242, 255, 256, 261, 270, 291, 312, 328, 342, 346, 350], "q = (0, 0, 1/2)": [41, 45, 53, 56, 78, 86, 98, 104, 118, 138, 151, 166, 178, 191, 198, 202, 209, 224, 224, 234, 245, 248, 269, 274, 307, 317, 325, 347, 350, 357], "q = (0, 1/2, 0)": [41, 51, 55, 71, 76, 76, 95, 99, 119, 143, 149, 173, 176, 190, 198, 199, 211, 219, 225, 231, 235, 247, 274, 279, 306, 312, 331, 338, 354, 355], "q = (1/2, 1/2, 0)": [43, 61, 73, 84, 95, 99, 104, 126, 128, 133, 154, 175, 185, 193, 194, 201, 216, 237, 238, 238, 247, 253, 272, 273, 283, 298, 328, 333, 342, 351], "q = (1/2, 1/2, 1/2)": [45, 68, 81, 84, 88, 95, 108, 111, 135, 145, 159, 174, 181, 195, 200, 202, 214, 230, 230, 244, 246, 250, 264, 276, 287, 297, 330, 333, 346, 351], "q = (0, 1/2, 1/2)": [47, 62, 70, 71, 79, 88, 88, 94, 130, 139, 139, 152, 184, 189, 200, 211, 213, 218, 230, 235, 241, 248, 266, 277, 296, 305, 326, 339, 356, 359]}, "dispersion_cm-1": {"(ζ, 0, 0)": {"ζ = 0": [0, 0, 0, 69, 73, 93, 94, 112, 121, 133, 154, 179, 181, 192, 194, 200, 206, 227, 228, 230, 244, 260, 271, 278, 303, 317, 330, 338, 349, 356], "ζ = 1/4*": [36, 50, 64, 71, 101, 106, 111, 114, 120, 140, 156, 158, 178, 186, 197, 206, 212, 218, 229, 237, 245, 261, 271, 277, 294, 319, 326, 339, 345, 352], "ζ = 1/2": [29, 74, 78, 84, 97, 102, 108, 110, 115, 143, 153, 179, 181, 187, 196, 204, 218, 221, 235, 237, 251, 254, 268, 279, 292, 313, 325, 339, 344, 350]}, "(0, ζ, 0)": {"ζ = 0": [0, 0, 0, 68, 74, 93, 93, 112, 121, 132, 154, 179, 181, 194, 195, 200, 208, 219, 227, 231, 243, 244, 270, 271, 305, 317, 330, 338, 356, 362], "ζ = 1/4*": [24, 34, 64, 66, 72, 82, 95, 103, 113, 140, 155, 173, 186, 188, 195, 199, 212, 221, 224, 231, 238, 246, 271, 277, 301, 317, 331, 338, 355, 359], "ζ = 1/2": [41, 51, 55, 71, 76, 76, 95, 99, 119, 143, 149, 173, 176, 190, 198, 199, 211, 219, 225, 231, 235, 247, 274, 279, 306, 312, 331, 338, 354, 355]}, "(0, 0, ζ)": {"ζ = 0": [0, 0, 0, 68, 74, 93, 94, 112, 121, 134, 154, 178, 181, 194, 197, 200, 215, 221, 227, 230, 244, 245, 271, 273, 305, 317, 330, 343, 350, 356], "ζ = 1/4*": [25, 26, 47, 64, 69, 92, 96, 104, 123, 140, 152, 171, 177, 192, 199, 201, 212, 222, 225, 233, 243, 247, 270, 274, 306, 317, 328, 345, 350, 357], "ζ = 1/2": [41, 45, 53, 56, 78, 86, 98, 104, 118, 138, 151, 166, 178, 191, 198, 202, 209, 224, 224, 234, 245, 248, 269, 274, 307, 317, 325, 347, 350, 357]}}, "density_of_states": {"bin_width_cm-1": 20, "percent_of_modes": [0, 1, 4, 7, 8, 6, 5, 6, 4, 9, 7, 9, 7, 7, 3, 4, 5, 8, 0]}, "mean_frequency_cm-1": 197, "mean_frequency_by_element_cm-1": {"Y": 137, "Au": 114, "S": 241}, "debye_temperature_of_the_mean_frequency_K": 378, "widest_gap_cm-1": 0, "zero_point_energy_meV_per_atom": 36.7, "vibrational_free_energy_meV_per_atom": {"50 K": 36, "100 K": 33, "200 K": 16, "298 K": -11, "600 K": -136, "1000 K": -361}, "vibrational_entropy_J_per_K_mol_atoms": {"50 K": 3.2, "100 K": 9.9, "200 K": 22.0, "298 K": 30.8, "600 K": 47.4, "1000 K": 60.0}, "isochoric_heat_capacity_J_per_K_mol_atoms": {"50 K": 6.0, "100 K": 13.7, "200 K": 20.7, "298 K": 22.8, "600 K": 24.4, "1000 K": 24.7}, "isochoric_specific_heat_at_298_K_J_per_g_K": 0.348, "mean_on_site_force_constant_N_per_m": {"Y": 121, "Au": 225, "S": 121}, "rms_displacement_along_one_axis_at_298_K_Å": {"Y": 0.1, "Au": 0.081, "S": 0.095}, "rms_displacement_along_one_axis_at_0_K_Å": {"Y": 0.042, "Au": 0.032, "S": 0.052}, "rms_displacement_by_axis_at_298_K_Å": {"Y": {"a": 0.09, "b": 0.103, "c": 0.104}, "Au": {"a": 0.088, "b": 0.075, "c": 0.078}, "S": {"a": 0.101, "b": 0.089, "c": 0.093}}}, "ground_state": {"method": "r²SCAN", "program": "dft", "energy_above_hull_meV_per_atom": 66, "magnetic_order": "none"}, "notes_on_the_results": {"notes": ["For the interpolation, each force constant, apart from the dipoles' part, which is summed by Ewald's method, is shared among its pair's periodic images, with weights that fall as the seventh power of their distance, and the shares are then adjusted to meet Born and Huang's conditions of rotational invariance and zero stress. That leaves the modes at the superlattice's own wavevectors as they were calculated.", "Calculated apart, the lowest mode is 22 cm⁻¹ at q = (1/8, 0, −1/8), where the interpolation gives 22.", "The zone's boundary is listed only where a wave doubles the cell. The softest mode there has 75% of its kinetic energy on Y and 21% on S. Y moves furthest.", "The spectrum has no gap wider than 6 cm⁻¹.", "The dispersion's lines are in the reciprocal axes of the conventional cell, and run from Γ up to the wave that doubles the primitive cell. A point with * is interpolated, which is least sure for the lowest branches, and can make a real mode imaginary, or an imaginary one real. At ζ = 0 the longitudinal modes have their shift for that direction. On a superlattice under 10 Å across, a low mode with * can be off by half or more, as one was in our test of HfVGe.", "The remaining notes are on the crystal's structure and ground state.", "At its size, the gap in r²SCAN is typically 20 to 40% too narrow, by our tests, and can be under half the real one."]}, "run_times": {"this_property": ["r²SCAN single point, 167 runs: from 9 s (10 atoms, 256 k-points) to 4.8 min (80 atoms, 30 k-points) on 16 vCPUs, summing to 2.5 h.", "r²SCAN DFPT permittivity and Born charges with their ground state (10 atoms, 108 k-points, further k-points of its own for the field's response): 44 s on 16 vCPUs (Intel Xeon).", "phonopy, phonon spectrum and thermal properties from given force constants (10 atoms): 5 s on 4 vCPUs (AMD EPYC).", "phonopy, phonon spectrum and thermal properties from given force constants (10 atoms): 29 s on 1 vCPU (Intel Xeon).", "phonopy, phonon density of states from given force constants (10 atoms): 11 s on 1 vCPU (Intel Xeon).", "phonopy, phonon dispersion from given force constants (10 atoms): 1 s on 1 vCPU (Intel Xeon).", "Together these used 39 vCPU-hours."]}}